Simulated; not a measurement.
{"formula": "Y2AuGe", "space_group": "Amm2", "property": "Mössbauer parameters", "of": {"nucleus": "197Au"}, "method": {"name": "r²SCAN", "program": "dft", "known_error": "Those of linear gold(I) were 11 to 38% too small, and those of square-planar gold(III) up to 1.9 mm/s off, most of all where the measured one is near zero."}, "notes": ["Spin–orbit coupling is left out, which can move the gradients at and beside Au. In our tests it moved some heavy elements' by next to nothing, and Bi's in Bi₂Se₃ by over half.", "The line was fitted to shifts from −1.47 to +2.45 mm/s, so one outside that range may be further off."], "structure": {"cell": {"a": 4.272, "b": 4.09, "c": 10.872}, "sites": [["Y", "2a", 0, 0, 0], ["Y", "2b", 0.5, 0, 0.2758], ["Au", "2a", 0, 0, 0.7233], ["Ge", "2b", 0.5, 0, 0.5541]], "relaxed_in": "r²SCAN", "starting_structure": "a calculated one from the Open Quantum Materials Database"}, "values": {"sites": {"Au": {"isomer_shift_mm_per_s": null, "quadrupole_splitting_mm_per_s": -1.17, "Vzz_1e21_V_per_m2": -10.6, "asymmetry": 0.51, "Vzz_axis": "along c (towards a neighbouring Y)"}}}, "ground_state": {"method": "r²SCAN", "program": "dft", "energy_above_hull_meV_per_atom": 0, "magnetic_order": "none"}, "notes_on_the_results": {"notes": ["The parameters are for atoms at rest. Velocities are for the γ ray of 77.3 keV. The splitting has the sign of eQVzz, for the ground level's tabulated quadrupole moment Q of +547 mb (Stone, IAEA, INDC(NDS)-0833, 2021).", "At Au the isomer shift comes out as +6.38 mm/s.", "By Löwdin's projections in the DFT code, Au's d orbitals hold 9.53 electrons, and dxy + dx²−y² − (dxz + dyz)/2 − dz² is +0.01, with z along the axis of Vzz. These counts move charge from anions to cations, so they compare only between sites with like neighbours, and to about 0.03 electron. A positive imbalance makes Vzz more positive, but uneven p orbitals, which aren't counted, often outweigh it.", "The isomer shift is against a source in Pt, from the density at the nucleus by a straight line that is fitted to the measured shifts of 12 sites. It misses those by nearly a fifth of their range, so the shift isn't given as a value."]}, "run_times": {"this_property": ["r²SCAN single point with electric field gradients (4 atoms, 11,172 k-points): 5.8 min on 4 vCPUs (Intel Xeon).", "r²SCAN single point with electric field gradients on a coarser k-mesh as a check (4 atoms, 4,200 k-points): 58 s on 4 vCPUs (Intel Xeon).", "r²SCAN single point (4 atoms, 2,160 k-points): 43 s on 4 vCPUs (AMD EPYC).", "Together these used 30 vCPU-minutes."]}}